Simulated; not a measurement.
{"formula": "ZnAu2(CN)8·8H2O", "space_group": "P-1", "property": "Bader charges", "method": {"name": "r²SCAN+rVV10, with Bader's analysis of the density", "program": "our DFT code", "known_error": "In our tests on over 100 crystals, our DFT code's and VASP's mean charges of an element differed by 0.01 e in the median, and by about 0.3 e at most, in perchlorates, where our DFT code's match a calculation with all the electrons."}, "notes": ["A Bader charge is not an oxidation state: in a salt it's usually smaller, and in an alloy it also counts how the atoms share the space.", "Our own script averages the atoms' charges, and gives any maximum of the density on a bond between two like atoms of a non-metal or metalloid to those atoms.", "The values leave out spin–orbit coupling.", "The remaining notes are on the crystal's structure and ground state.", "In our tests on compounds of Rh, Ir, Pd, Pt or Au with oxygen or a halogen, the gap in r²SCAN+rVV10 was typically 30 to 50% narrower than HSE06's, which may itself be too wide."], "values": {"mean_charges_e": {"Zn": 1.45, "Au": 0.87, "C": 0.93, "O": -1.26, "N": -1.35, "H": 0.64}, "mean_basin_volumes_Å3": {"Zn": 8.7, "Au": 19.9, "C": 11.6, "O": 18.5, "N": 21.8, "H": 1.8}}, "structure": {"cell": {"a": 6.369, "b": 8.289, "c": 10.159, "alpha": 93.61, "beta": 104.89, "gamma": 99.47}, "sites": [["Zn", "1a", 0, 0, 0], ["Au", "1f", 0.5, 0, 0.5], ["Au", "1g", 0, 0.5, 0.5], ["C", "2i", 0.01, 0.4241, 0.6832], ["C", "2i", 0.0966, 0.7309, 0.5893], ["C", "2i", 0.3233, 0.0063, 0.3081], ["C", "2i", 0.4531, 0.2246, 0.5519], ["O", "2i", 0.015, 0.2547, 0.0304], ["O", "2i", 0.2613, 0.0286, 0.9123], ["O", "2i", 0.3974, 0.4476, 0.163], ["O", "2i", 0.4153, 0.7034, 1.0026], ["N", "2i", 0.0214, 0.3826, 0.7906], ["N", "2i", 0.1523, 0.8645, 0.642], ["N", "2i", 0.2242, 0.0099, 0.1966], ["N", "2i", 0.4291, 0.3553, 0.5835], ["H", "2i", 0.0194, 0.3016, 0.9439], ["H", "2i", 0.1461, 0.3202, 0.0986], ["H", "2i", 0.2307, 0.995, 0.8148], ["H", "2i", 0.2672, 0.7299, 0.9751], ["H", "2i", 0.3834, 0.1249, 0.9384], ["H", "2i", 0.405, 0.6181, 0.065], ["H", "2i", 0.4701, 0.4932, 0.2575], ["H", "2i", 0.4975, 0.3906, 0.1259]], "relaxed_in": "r²SCAN+rVV10", "starting_structure": "a calculated one from the Materials Cloud three-dimensional crystals database, as copied in the data set Massive Atomic Diversity"}, "ground_state": {"method": "r²SCAN+rVV10", "program": "our DFT code", "energy_above_hull_meV_per_atom": 298, "magnetic_order": "none"}, "notes_on_the_results": {"notes": ["The basins leave out 3% of the cell, where the density is under 0.001 electrons per bohr³."]}, "run_times": {"this_property": ["Our DFT code, r²SCAN+rVV10 single point with Bader charges (43 atoms, 90 k-points): 37 s on 16 vCPUs (Intel Xeon)."]}}